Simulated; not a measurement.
{"formula": "NaAgMnCl6", "space_group": "C2", "property": "band gap", "method": {"name": "HSE06, without phonons or spin–orbit coupling", "program": "dft", "known_error": "In our tests on 44 magnetic insulators of 3d metals, HSE06 missed the measured gap, mostly an edge of absorption, by 0.7 eV on average, and was usually too wide."}, "notes": ["Whether the gap is direct is judged in the zone of the magnetic cell, which is 4 times as large as the crystal's primitive cell and folds its bands.", "HSE06 can hold up moments and open a false gap in a compound that is really a metal, as many with one d electron or a mixed valence are.", "The remaining notes are on the crystal's structure and ground state.", "r²SCAN+U+rVV10 can choose the wrong magnetic order, or give one to a crystal that really has none.", "With a U, an order of the d orbitals can distort a crystal far more than it really does."], "caution": "The crystal's structure or ground state is in some doubt; see the notes after the results.", "structure": {"cell": {"a": 6.882, "b": 10.497, "c": 5.943, "beta": 95.62}, "sites": [["Na", "2a", 0, 0, 0], ["Ag", "2b", 0, 0.681, 0.5], ["Mn", "2b", 0, 0.3359, 0.5], ["Cl", "4c", 0.1313, 0.4995, 0.7398], ["Cl", "4c", 0.1493, 0.1891, 0.738], ["Cl", "4c", 0.1878, 0.8388, 0.7266]], "relaxed_in": "r²SCAN+U+rVV10 (U = 1.7 eV on Mn)", "starting_structure": "a calculated one from the Alexandria database"}, "values": {"band_gap_eV": 1.55, "gap_type": "direct", "least_direct_gap_eV": 1.55, "sizes_of_the_largest_moments_within_atomic_spheres_μB": {"Mn": 3.73, "Ag": 0.42}}, "ground_state": {"method": "r²SCAN+U+rVV10", "program": "dft", "energy_above_hull_meV_per_atom": 22, "band_gap_eV": 0.57, "magnetic_order": "antiferromagnetic"}, "notes_on_the_results": {"notes": ["The remaining notes are on the crystal's structure and ground state.", "The crystal's relaxation began in space group P312 with 9 atoms in the primitive cell, and didn't keep that symmetry.", "Against the structure on which the magnetic orders were first compared, the lowest one's relaxation strains the crystal by up to 9.2% and shifts atoms by up to 0.16 Å."]}, "run_times": {"this_property": ["HSE06 single point with band energies (36 atoms, 9 k-points, bands at 6 k-points, spin-polarised): 93 s on 32 vCPUs (AMD EPYC)."]}}